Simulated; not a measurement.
{"formula": "NiGeSe", "space_group": "Pca2_1", "property": "band gap", "method": {"name": "HSE06, without phonons or spin–orbit coupling", "program": "dft", "known_error": "In our tests HSE06 closed several narrow gaps, of up to 0.3 eV, and an optical one of 0.75 eV. A zero can also be false where the real crystal has a lower symmetry."}, "notes": ["The calculation keeps the crystal's symmetry, so it could miss a gap that needs orbitals or charges to order, or atoms to pair."], "caution": "The crystal's structure or ground state is in some doubt; see the notes after the results.", "structure": {"cell": {"a": 5.794, "b": 5.831, "c": 5.774}, "sites": [["Ni", "4a", 0.0022, 0.25, 0], ["Ge", "4a", 0.124, 0.3786, 0.3763], ["Se", "4a", 0.1224, 0.868, 0.1217]], "relaxed_in": "r²SCAN", "starting_structure": "a calculated one, made by putting other elements into a structure from the Materials Project or the Crystallography Open Database and relaxing it with the learned potential PET-OMat"}, "values": {"band_gap_eV": 0.0}, "ground_state": {"method": "r²SCAN", "program": "dft", "energy_above_hull_meV_per_atom": 22, "band_gap_eV": 0.0, "magnetic_order": "none"}, "notes_on_the_results": {"notes": ["The bands touch, cross or nearly do, so any gap is under 0.05 eV.", "The band edges aren't followed once the gap has closed, so how far the bands overlap or have crossed is unknown.", "The remaining notes are on the crystal's structure and ground state.", "The crystal lies 22 meV per atom above another structure of this formula, one from OQMD in space group P2_1/c.", "The ground state's bands, in r²SCAN, touch or overlap only slightly, and that functional can close a real gap."]}, "run_times": {"this_property": ["HSE06 single point with band energies (12 atoms, 5×5×5 k-mesh, bands at 8 k-points): 2.5 min on 16 vCPUs (Intel Xeon).", "HSE06 single point (12 atoms, 5×5×5 k-mesh): 93 s on 16 vCPUs (Intel Xeon).", "Together these used 64 vCPU-minutes."]}}